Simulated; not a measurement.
{"step": "WOF4* → WF4* + O*", "covered_by": "CH3*, 6 in the cell, or 4.8 a nm²", "face": "tetragonal WSi₂(112)", "about": "Part of a network of reactions for the thermal atomic layer deposition of WSi2 on itself. The slab was cut from the crystal at rev-vdW-DF2's lattice (a = 3.226, c = 7.858 Å), and is 8.4 Å thick, with its lowest 57% of atoms held and Si outermost. In rev-vdW-DF2 it had the lowest surface energy of 19 endings of 9 low-index faces that aren't polar, each in its smallest cell, at chemical potentials midway between those of the film's equilibria with its two neighbouring solids. In rev-vdW-DF2's tests of this slab with Cl, CO and an adatom, a finer k-mesh than the energies' moved an energy of adsorption by up to 0.005 eV (0.3%), a wider cell (where the site was the same) by 0.04 eV (2.4%), and more held layers by 0.09 eV (5.5%), where the percentages are of those energies' mean size. Its outer atoms shift off their symmetric places, in patterns that lie within 0.02 eV a cell of one another. The film is taken to be this form of the crystal, though it may grow in another, or be amorphous.", "method": "Plane-wave PAW DFT in our DFT code. rev-vdW-DF2 made the structures and vibrations, from starts that learned potentials proposed, and r²SCAN+rVV10, optB88-vdW and RPBE are single points on those structures. optB88-vdW is close kin to rev-vdW-DF2, so their agreement shows little. RPBE has no dispersion, so it binds large fragments too weakly, to the slab and to each other. A star marks what is adsorbed. Energies are electronic, with no zero-point energy unless they say so. PET-MAD ran with D3 dispersion. The slab is W24Si60, with its lowest 48 atoms held, in a cell of 1.24 nm² by 27.5 Å, with a dipole correction. Its k-mesh is 2×2 shifted for structures and 3×3 for energies, which are extrapolated from a Gaussian smearing of 0.2 eV. Each energy had a search for lower electronic states. rev-vdW-DF2's also tested for a magnet, and the other methods have spin only where it found one. In a bond or a structure the slab's atoms are marked (s) and the layer's (l), and z is from the slab's highest atom under the layer alone. Atoms count as bonded within 1.22 times the sum of their covalent radii plus 0.1 Å, and hollows of different stacking aren't told apart. Wavenumbers are with the slab held still, so by the reduced mass the stretch of a bond to one of its atoms is too low, by up to about half where that atom is much the lighter. The layer is held still too, so the stretch of a heavy atom's bond to one of its light atoms can be several times too low. The layer's copies are spectators, and whatever the equation names is added to them. Every structure has that same count, which stay whole on the slab but are arranged anew, and its energy is taken against the layer alone, as its own search arranged it, which needn't be the lowest way. What is added can squeeze the spectators into the rest of a small cell, which can cost more than on a wide face at this coverage. Only a metal atom that is added, bare or in a complex, may bond to spectators, and not if one of its ligands is their like. Any other bond to one counts as another species, and so as another step. Whether such a layer would form, or last at a process's temperature, isn't tested here. Each reactant and product is at its lowest found, in a cell of its own with the whole layer. But WOF4* was sought by landing the free molecule, so a lower form may lie behind a barrier. A path may pass through such a form, and the values still count from the given one.", "the_layer_alone_in_rev-vdW-DF2": {"copies_by_their_bonds": {"C to 1 Si": 6}}, "search": "The learned potential PET-MAD began 18 scans and 40 guesses with the bonds half made, tried tops in 80 further arrangements of the spectators, and refined the lowest. DFT tried 1 of its lowest paths, and a lower one may exist. Moves between sites, of the spectators too, are taken to be faster than the step.", "known_errors": ["Against 15 barriers of small molecules on Ru, Rh, Ir and NiAl, derived from measurements (three are those of functionals that match molecular beams, one of them RPBE), the mean absolute error was 0.41 eV (46% of the mean size) in rev-vdW-DF2, 0.50 (55%) in r²SCAN+rVV10, 0.35 (39%) in optB88-vdW and 0.16 (18%) in RPBE. On average rev-vdW-DF2 put the 7 from the gas 0.56 eV (77%) too low, the 5 splittings on the surface 0.29 eV (31%) too low and the 3 recombinations 0.28 eV (22%) too high. In rev-vdW-DF2, 29 differences between them of over 0.2 eV (0.87 on average) were 58% off, and 86% had the right sign. So rev-vdW-DF2 missed our pass mark (0.2 eV and 25%, with differences under 50% off and 85% right in sign). RPBE met it. Trends between faces are barely tested. No measured case had a halogen, a precursor or a large ligand, or was on Mo or a silicide.", "In all 26 whole reactions that were checked against tabulated enthalpies (of metal halides, carbonyls and RuO₄), all four methods put the way from the gaseous precursor to the film too far uphill, by a mean 1.6 to 1.9 eV a molecule (47% to 57% of the mean size). Their spread doesn't show this error, and how it's shared among the steps is unknown.", "That check is of clean faces. Among spectators only two values were checked, water's binding among O on Ru and CO's barrier to burning among O on Rh (with 0.44 of a layer, against the measured 0.5), and the mean absolute error was 0.18 eV (20% of the mean size) in rev-vdW-DF2, 0.33 (37%) in r²SCAN+rVV10, 0.18 (21%) in optB88-vdW and 0.27 (30%) in RPBE. These are too few for a pass.", "A lower arrangement may exist. A fragment that is no step's reactant has seldom had such a start.", "Of 161 random states and tops on covered faces, a search twice as long from another seed found one lower by over 0.1 eV for 29 (18%), by 1.12 eV at most, and only a higher one for 25. It found one for 1 of the 2 that had none.", "In 14 random cases with no spin in the narrower cells, VASP's r²SCAN+rVV10 gave the saddles' heights over their two ends within 0.008 eV of this program's on average (1.0% of their mean size), and 0.04 eV at worst."], "outcome": "The top is a saddle that was converged on DFT's forces, with a negative curvature along its mode. DFT relaxations from its two sides gave the structures before and after it. Those could stop at 0.05 eV/Å, so either may be a shelf and no true minimum. It's the highest point of a path of several stages, not all of which DFT followed.", "top_above_the_reactants_eV": {"covered": {"rev-vdW-DF2": 1.43, "r²SCAN+rVV10": 1.13, "optB88-vdW": 1.34, "RPBE": 2.58, "range": "1.45 eV, 90% of their mean size (0.30 eV without RPBE)"}}, "top_above_the_free_molecule_eV": {"covered": {"rev-vdW-DF2": 1.07, "r²SCAN+rVV10": 0.73, "optB88-vdW": 0.84, "RPBE": 2.63, "range": "1.90 eV, 144% of their mean size (0.34 eV without RPBE)", "signs": "agree"}}, "rates": {"about": "By transition-state theory, at kT/h over the highest in free energy of the top and the two sides, with no tunnelling, diffusion or count of equivalent paths. Where two fragments meet, a constant is per site, and is to be multiplied by both coverages. The adsorbate's atoms vibrate harmonically on a rigid slab, with imaginary modes and those under 50 cm⁻¹ raised to that, which understates the entropy of what is loosely bound. They leave out the layer's own vibrations and the entropy of its arrangements. The products apart have no energy here, so no rise to them is counted.", "°C": [200, 300, 400], "forward": {"rev-vdW-DF2_zero_point_change_to_the_top_eV": -0.02, "rev-vdW-DF2_prefactor_over_the_top_at_300_°C_per_s": "1.9e+11", "log10_rate_constant_per_s": {"rev-vdW-DF2": [-3.7, -1.1, 0.8], "r²SCAN+rVV10": [-0.5, 1.5, 3.0], "optB88-vdW": [-2.8, -0.3, 1.4], "RPBE": [-16.0, -11.2, -7.9], "range": [15.5, 12.7, 10.9], "range_without_RPBE": [3.2, 2.6, 2.2]}}, "from_the_gas": {"about": "Of an ideal gas that is trapped at every collision, and then either leaves or takes this step, on 15 sites a nm². It assumes a free way to where the path begins, which may be a ready hole in the layer, so the real chance may be orders of magnitude lower.", "collisions_per_site_and_s_at_10_Pa": [4900.0, 4400.0, 4100.0], "log10_chance_per_collision_if_the_way_in_is_free": {"rev-vdW-DF2": [-16.3, -14.1, -12.6], "r²SCAN+rVV10": [-12.7, -11.2, -10.1], "optB88-vdW": [-13.9, -12.1, -10.9], "RPBE": [-32.9, -27.9, -24.3], "range": [20.2, 16.7, 14.2], "range_without_RPBE": [3.6, 2.9, 2.5]}}}, "in_rev-vdW-DF2": {"apart": {"WOF4*": "it lies clear of the slab"}, "along_the_path": {"before": {"eV_against_the_top_on_the_structures_mesh": -0.67, "parting_W1–O6_Å": 1.88, "bonded": "W to 1 Si; O to 1 Si"}, "top": {"eV_against_the_top_on_the_structures_mesh": 0.0, "parting_W1–O6_Å": 2.68, "bonded": "W to 1 Si; O to 2 Si"}, "after": {"eV_against_the_top_on_the_structures_mesh": -0.04, "parting_W1–O6_Å": 3.06, "bonded": "W to 1 Si; O to 2 Si"}}, "at_the_top": {"bonds_to_the_slab_Å": {"W1–Si(s)": [2.46], "O6–Si(s)": [1.7, 1.79]}, "own_bonds_Å": {"W1–F2": 1.9, "W1–F3": 1.86, "W1–F4": 1.9, "W1–F5": 1.86}, "bader_charge_e": -2.01, "bader_charges_e": {"W1": 2.1, "F2": -0.64, "F3": -0.61, "F4": -0.65, "F5": -0.61, "O6": -1.59}, "work_function_eV": {"the_layer_alone": 4.12, "with_it": 4.53}, "moment_of_the_cell_μB": 0.59, "wavenumbers_cm-1": "28i 32 74 95 106 126 133 162 189 218 235 274 457 541 563 597 645 652", "to_the_nearest_spectators_Å": ["F4–H(l) 2.20", "F3–H(l) 2.45", "F5–H(l) 2.49"], "structure_Å": "W1 0.00 0.00 2.45; F2 -1.89 -0.01 2.68; F3 -0.09 1.83 2.75; F4 1.89 0.07 2.62; F5 0.03 -1.67 3.26; O6 0.93 -1.64 0.55; Si(s) -0.06 -0.26 0.00; Si(s) 0.35 -2.85 -0.49; H(l) 2.70 2.10 2.35; H(l) -2.31 2.76 2.31; H(l) -1.05 -3.78 2.48"}}, "notes": ["WOF4* is bound differently on the clean face (W to 1 Si), so the two faces' values are of unlike states.", "The clean face's top is no saddle."], "notes_on_the_results": {"doubts": ["The top, with the layer, moves an atom of the slab by about 1.29 Å, so it doesn't simply lie on the face as that was cut."]}, "run_times": ["a search for a fragment's layers with the learned potential PET-MAD (156 atoms): 7,983 s on 16 vCPUs (AMD EPYC).", "anneals by molecular dynamics, and relaxations with a learned potential, and not DFT (108 atoms): 103 s on one shared H100.", "relaxations with a learned potential, and not DFT (108 atoms): 1 s on one shared H100.", "rev-vdW-DF2 relaxation of a slab in our DFT code, 2 runs (108 atoms): 119 to 322 s each on 16 vCPUs (AMD EPYC, Intel Xeon).", "rev-vdW-DF2 single point on a slab in our DFT code, with a search for lower electronic states, 3 runs (108 atoms): 53 to 310 s each on 16 vCPUs (AMD EPYC, Intel Xeon).", "a search for a fragment's poses with the learned potential PET-MAD (90 atoms): 1,081 s on 16 vCPUs (AMD EPYC).", "a search for a step's saddles with the learned potential PET-MAD, 2 runs (90 to 114 atoms): 4,114 to 4,609 s each on 16 vCPUs (Intel Xeon).", "a search for a fragment's poses among spectators with the learned potential PET-MAD (114 atoms): 654 s on 16 vCPUs (Intel Xeon).", "rev-vdW-DF2 search for a saddle and its ends in our DFT code, with the learned potential PET-MAD choosing the steps (114 atoms): 2,019 s on 16 vCPUs (Intel Xeon).", "r²SCAN+rVV10 single point on a slab in our DFT code, with a search for lower electronic states (108 atoms): 257 s on 16 vCPUs (Intel Xeon).", "optB88-vdW single point on a slab in our DFT code, with a search for lower electronic states (108 atoms): 39 s on 16 vCPUs (AMD EPYC).", "RPBE single point on a slab in our DFT code, with a search for lower electronic states (108 atoms): 44 s on 16 vCPUs (Intel Xeon).", "rev-vdW-DF2 single point on a slab in our DFT code, with a search for lower electronic states (114 atoms): 188 s on 32 vCPUs (AMD EPYC).", "r²SCAN+rVV10 single point on a slab in our DFT code, with a search for lower electronic states (114 atoms): 325 s on 32 vCPUs (AMD EPYC).", "optB88-vdW single point on a slab in our DFT code, with a search for lower electronic states (114 atoms): 174 s on 32 vCPUs (AMD EPYC).", "RPBE single point on a slab in our DFT code, with a search for lower electronic states (114 atoms): 139 s on 32 vCPUs (Intel Xeon).", "rev-vdW-DF2 force constants of an adsorbate by finite differences in our DFT code (114 atoms): 2,099 s on 16 vCPUs (Intel Xeon)."]}